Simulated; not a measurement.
{"series": "The intrinsic stacking fault on (1 1 1) in fcc Pd, by normal strain", "what_changes": "the normal strain", "about": "These values are gathered from the members' own records, and the series may have further members that aren't given here. A pair of members is compared in the methods that have both. The methods disagree on it if two put it in opposite orders, each by more than any stated margin, and it's otherwise too close to tell if one is within that margin. Signs are counted likewise. A percentage is null where the mean size is within the margin. Agreement between methods doesn't show that they're right.", "quantities": [{"quantity": "the fault's energy, in mJ/m²", "methods_and_checks": [{"for": ["−3% of normal strain", "+3% of normal strain"], "about": "r²SCAN relaxed a member in the DFT code, with plane waves and PAW, and any other functional is a single point on that structure, scaled to its own volume but for HSE06 and TASK. The strain lies along the normal, with the plane's lattice held. Every functional's energy is at r²SCAN's constant normal stress, and counts the work done against that, which is most of the strain's effect, so their agreement on it says little. Against measured intrinsic faults in eight fcc metals, three of them from compilations, the median error was 7% (11 mJ/m²) in r²SCAN, 9% in PBEsol and 21% in RPBE. Other stackings weren't checked, nor any hcp metal but Co. The effect of strain or of carriers hasn't been checked against measurements."}, {"for": ["none"], "about": "r²SCAN relaxed a member in the DFT code, with plane waves and PAW, and any other functional is a single point on that structure, scaled to its own volume but for HSE06 and TASK. Against measured intrinsic faults in eight fcc metals, three of them from compilations, the median error was 7% (11 mJ/m²) in r²SCAN, 9% in PBEsol and 21% in RPBE. Other stackings weren't checked, nor any hcp metal but Co."}], "members": [{"member": "−3% of normal strain", "r2SCAN": 204.0, "PBEsol": 205.0, "RPBE": 167.0, "LDA": 220.0}, {"member": "none", "r2SCAN": 161.0, "PBEsol": 167.0, "RPBE": 129.0, "LDA": 182.0}, {"member": "+3% of normal strain", "r2SCAN": 124.0, "PBEsol": 134.0, "RPBE": 94.8, "LDA": 149.0}], "agreement": {"margin": 2.0, "all methods": {"on_each_member's_sign": {"agree": 3, "disagree": 0}, "on_each_pair's_order": {"agree": 3, "disagree": 0}}, "PBEsol against r2SCAN": {"on_each_member's_sign": {"agree": 3, "disagree": 0}, "on_each_pair's_order": {"agree": 3, "disagree": 0}, "mean_difference": 5.67, "mean_absolute_difference_as_percent_of_the_mean_size": 3.5, "mean_absolute_difference_in_changes_between_members_as_percent_of_their_mean_size": 11.2}, "RPBE against r2SCAN": {"on_each_member's_sign": {"agree": 3, "disagree": 0}, "on_each_pair's_order": {"agree": 3, "disagree": 0}, "mean_difference": -32.7, "mean_absolute_difference_as_percent_of_the_mean_size": 20.1, "mean_absolute_difference_in_changes_between_members_as_percent_of_their_mean_size": 9.7}, "LDA against r2SCAN": {"on_each_member's_sign": {"agree": 3, "disagree": 0}, "on_each_pair's_order": {"agree": 3, "disagree": 0}, "mean_difference": 20.7, "mean_absolute_difference_as_percent_of_the_mean_size": 12.7, "mean_absolute_difference_in_changes_between_members_as_percent_of_their_mean_size": 11.2}}}]}